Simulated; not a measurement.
{"formula": "Tl3Ca2UTe6", "space_group": "C2/m", "property": "electric field gradients and quadrupole couplings", "method": {"name": "r²SCAN+rVV10", "program": "dft", "known_error": "In our tests on 74 crystals, none a known magnet or with a U, 83 quadrupole couplings lay typically 10% from the measured ones, but small ones can be far off, and in four salts with nearly degenerate d orbitals Fe's Mössbauer splittings were mostly 1.6 to 3 times too large."}, "notes": ["The gradients are for atoms at rest. Vzz is the tensor's principal value of largest size. A coupling is the size of eQVzz/h, for the isotope's tabulated quadrupole moment Q (Stone, IAEA, INDC(NDS)-0833, 2021). A site's number counts its element's sites in the structure's order.", "Spin–orbit coupling is left out, which can move the gradients at and beside Tl, U and Te. In our tests it moved some heavy elements' by next to nothing, and Bi's in Bi₂Se₃ by over half.", "We haven't compared a gradient at Tl1 and Tl2 with measurement, so the known error doesn't cover it.", "The remaining notes are on the crystal's structure and ground state.", "A partly filled 5f shell has several states in r²SCAN, and a calculation can end in one that is up to 0.1 eV per atom above the lowest, with another gap and another ranking of the magnetic orders.", "The ground state's moments on uranium are the spins alone, without the orbital moments that spin–orbit coupling brings. The real moments on uranium, and their order, may be quite different, or they may vanish.", "With moments on an open 5f shell, the gap in r²SCAN+rVV10 was typically one to two thirds of HSE06's in our tests, both without spin–orbit coupling, which may narrow them.", "r²SCAN+rVV10 can choose the wrong magnetic order, or give one to a crystal that really has none."], "caution": "The crystal's structure or ground state is in some doubt; see the notes after the results.", "structure": {"cell": {"a": 7.75, "b": 13.37, "c": 8.407, "beta": 107.67}, "sites": [["Tl", "2a", 0, 0, 0], ["Tl", "4g", 0, 0.3296, 0], ["Ca", "4h", 0, 0.1656, 0.5], ["U", "2d", 0, 0.5, 0.5], ["Te", "4i", 0.2588, 0, 0.7235], ["Te", "8j", 0.2303, 0.3418, 0.7163]], "relaxed_in": "r²SCAN+rVV10", "starting_structure": "a calculated one from the Alexandria database"}, "values": {"sites": {"Tl1": {"Vzz_1e21_V_per_m2": 7.72, "asymmetry": 0.45}, "Tl2": {"Vzz_1e21_V_per_m2": -4.17, "asymmetry": 0.43}, "Ca": {"Vzz_1e21_V_per_m2": -0.25, "asymmetry": 0.8, "Vzz_axis": "at 22° to its shortest bond (to Te)", "isotope": "43Ca", "quadrupole_coupling_size_MHz": 0.251, "highest_NQR_line_MHz": 0.05}, "U": {"Vzz_1e21_V_per_m2": null}, "Te1": {"Vzz_1e21_V_per_m2": 6.67, "asymmetry": 0.16}, "Te2": {"Vzz_1e21_V_per_m2": 6.81, "asymmetry": 0.29}}}, "ground_state": {"method": "r²SCAN+rVV10", "program": "dft", "energy_above_hull_meV_per_atom": 8, "magnetic_order": "antiferromagnetic"}, "notes_on_the_results": {"notes": ["In 10²¹ V/m², Vzz comes out as +3.7 (asymmetry 0.35) at U. That isn't given as a value, since the f shell may be partly filled, and this calculation can't be relied on for which of its orbitals are filled.", "The gradients are those of the magnetic state, whose order, uneven filling of the orbitals or slight distortion can give a site a gradient or an asymmetry that the structure's symmetry forbids. Where it makes a site's atoms differ, the largest is given. Vzz runs from +6.39 to +6.81 at Te2. An NQR line leaves out the hyperfine field of that order, which would split it.", "The remaining notes are on the crystal's structure and ground state.", "The ground state's band edges weren't searched for again with spin–orbit coupling, so its gap with that may be too wide."]}, "run_times": {"this_property": ["r²SCAN+rVV10 single point with electric field gradients (24 atoms, 120 k-points, spin-polarised): 4.5 min on 16 vCPUs (AMD EPYC)."]}}